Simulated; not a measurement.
{"formula": "UO2(SO4)", "space_group": "P2_1/c", "property": "electric field gradients and quadrupole couplings", "method": {"name": "r²SCAN", "program": "dft", "known_error": "In our tests on 74 crystals, 83 quadrupole couplings of various elements lay typically 10% from the measured ones, and within 25% four times in five, though small ones can be far off."}, "notes": ["The gradients are for atoms at rest. Vzz is the tensor's principal value of largest size. A coupling is the size of eQVzz/h, for the isotope's tabulated quadrupole moment Q (Stone, IAEA, INDC(NDS)-0833, 2021). A site's number counts its element's sites in the structure's order. The gradients are calculated with harder PAW data than usual, which can change the gradients at elements other than U by about a tenth.", "Spin–orbit coupling is left out, which can move the gradients at and beside U. In our tests it moved some heavy elements' by next to nothing, and Bi's in Bi₂Se₃ by over half.", "The remaining notes are on the crystal's structure and ground state.", "Where empty 5f levels set the gap, that in r²SCAN can be far narrower than a hybrid functional's, and we haven't tested it against measurement.", "With spin–orbit coupling a gap in r²SCAN is usually too narrow, so it needn't be nearer the real one than the gap without."], "values": {"sites": {"U": {"Vzz_1e21_V_per_m2": 90.3, "asymmetry": 0.26, "Vzz_axis": "towards a neighbouring O"}, "S": {"Vzz_1e21_V_per_m2": -0.67, "asymmetry": 0.79, "isotope": "33S", "quadrupole_coupling_size_MHz": 1.13, "highest_NQR_line_MHz": 0.622}, "O1": {"Vzz_1e21_V_per_m2": 2.48, "asymmetry": 0.29, "isotope": "17O", "quadrupole_coupling_size_MHz": 1.54, "highest_NQR_line_MHz": 0.454}, "O2": {"Vzz_1e21_V_per_m2": 13.7, "asymmetry": 0.03, "isotope": "17O", "quadrupole_coupling_size_MHz": 8.46, "highest_NQR_line_MHz": 2.54}, "O3": {"Vzz_1e21_V_per_m2": 0.86, "asymmetry": 0.41, "isotope": "17O", "quadrupole_coupling_size_MHz": 0.532, "highest_NQR_line_MHz": 0.155}, "O4": {"Vzz_1e21_V_per_m2": 13.6, "asymmetry": 0.08, "isotope": "17O", "quadrupole_coupling_size_MHz": 8.44, "highest_NQR_line_MHz": 2.53}, "O5": {"Vzz_1e21_V_per_m2": 14.1, "asymmetry": 0.06, "isotope": "17O", "quadrupole_coupling_size_MHz": 8.72, "highest_NQR_line_MHz": 2.61}, "O6": {"Vzz_1e21_V_per_m2": 13.9, "asymmetry": 0.07, "isotope": "17O", "quadrupole_coupling_size_MHz": 8.63, "highest_NQR_line_MHz": 2.59}}}, "structure": {"cell": {"a": 6.776, "b": 5.829, "c": 12.9, "beta": 102.8}, "sites": [["U", "4e", 0.1818, 0.2562, 0.3377], ["S", "4e", 0.2823, 0.5423, 0.6038], ["O", "4e", 0.0981, 0.5252, 0.2719], ["O", "4e", 0.1116, 0.705, 0.5938], ["O", "4e", 0.2522, 0.509, 0.8993], ["O", "4e", 0.257, 0.1488, 0.1748], ["O", "4e", 0.2872, 0.0505, 0.9985], ["O", "4e", 0.4724, 0.6637, 0.6475]], "relaxed_in": "r²SCAN", "starting_structure": "a calculated one from the Materials Project"}, "ground_state": {"method": "r²SCAN", "program": "dft", "energy_above_hull_meV_per_atom": 0, "magnetic_order": "none"}, "run_times": {"this_property": ["r²SCAN single point with electric field gradients (32 atoms, 105 k-points, 800 eV cutoff): 52 s on 16 vCPUs (AMD EPYC)."]}}